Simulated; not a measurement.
{"formula": "Sr5Au3", "space_group": "I4/mcm", "property": "Bader charges", "method": {"name": "r²SCAN, with Bader's analysis of an all-electron density by linearised augmented plane waves (LAPW), on the structure that was relaxed by PAW", "program": "The DFT code, after a first analysis in the DFT code", "known_error": "LAPW is used since a first analysis by PAW showed a very flat density between the atoms. There a small change of the density can create, remove or multiply the electrons outside the atoms, and the DFT code warns that even a small error or strain can change an atom's charge by over 1 e. We give no figure for LAPW's own error, and these values are for one functional, one volume and one k-mesh, and for its default basis. A larger basis can still change or remove a faint maximum."}, "notes": ["Sites are numbered by element in the order of the structure's list, and are given only where an element's atoms differ by 0.05 e or more.", "A Bader charge is not an oxidation state: in a salt it's usually smaller, and in an alloy it also counts how the atoms share the space.", "Our own script averages the atoms' charges, and gives any maximum of the density on a bond between two like atoms of a non-metal or metalloid to those atoms.", "Electrons between the atoms, as in an electride, count as an atom's unless the density has a maximum there.", "The values leave out spin–orbit coupling."], "values": {"mean_charges_e": {"Sr": 1.19, "Au": -1.94}, "charges_of_unlike_sites_e": {"Au1": -2.31, "Au2": -1.75}, "mean_basin_volumes_Å3": {"Sr": 24.5, "Au": 46.8}, "electrons_outside_the_atoms_per_formula_unit": 0.16}, "structure": {"cell": {"a": 8.246, "c": 15.692}, "sites": [["Sr", "4c", 0, 0, 0], ["Sr", "16l", 0.1716, 0.6716, 0.1428], ["Au", "4a", 0, 0, 0.25], ["Au", "8h", 0.3756, 0.8756, 0]], "relaxed_in": "r²SCAN", "starting_structure": "a calculated one from the Alexandria database"}, "ground_state": {"method": "r²SCAN", "program": "dft", "energy_above_hull_meV_per_atom": 11, "magnetic_order": "none"}, "notes_on_the_results": {"notes": ["The density has maxima away from the nuclei, whose 0.16 electrons per formula unit belong to no atom.", "No other run in this record confirms LAPW's figures."]}, "run_times": {"this_property": ["r²SCAN single point with Bader charges (16 atoms, 200 k-points): 17 s on 16 vCPUs (AMD EPYC).", "r²SCAN all-electron LAPW single point with Bader charges (16 atoms, 200 k-points): 14 min on 4 vCPUs (Intel Xeon).", "Together these used 59 vCPU-minutes."]}}